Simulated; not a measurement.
{"formula": "Ba2HfP2N6", "space_group": "R-3m", "property": "refractive index and optical absorption", "method": {"name": "r²SCAN by independent particles, moved to HSE06's gap, without excitons, local fields, phonons or spin–orbit coupling", "program": "dft", "known_error": "In our tests on 54 crystals with direct gaps over 1.2 eV, it missed the refractive index measured below the gap by 3% on average, while Abbe numbers were about a quarter too high, and absorption near the edge was often only half the measured."}, "notes": ["The onsets share the error of HSE06's gap. In our tests on 150 semiconductors to which it gave 1 to 4 eV, HSE06 missed the measured gap by 0.3 eV on average, and was up to about 1 eV too narrow in ionic ones.", "The remaining notes are on the crystal's structure and ground state.", "The gap in r²SCAN is typically 20 to 30% too narrow, by our tests."], "structure": {"cell": {"a": 5.705, "c": 17.565}, "sites": [["Ba", "6c", 0, 0, 0.2169], ["Hf", "3a", 0, 0, 0], ["P", "6c", 0, 0, 0.4084], ["N", "18h", 0.1589, 0.8411, 0.5909]], "relaxed_in": "r²SCAN", "starting_structure": "a calculated one from the Alexandria database"}, "values": {"refractive_index_at_long_wavelengths": 2.29, "electronic_permittivity": 5.25, "refractive_index_at_589_nm": 2.38, "refractive_index_at_589_nm_by_polarisation": {"across c": 2.48, "along c": 2.16}, "birefringence_at_long_wavelengths": 0.275, "birefringence_at_589_nm": 0.32, "abbe_number": null, "onset_of_direct_absorption_at_1_per_μm_eV": 3.87, "onset_above_band_gap_eV": 1.53, "onset_of_direct_absorption_at_10_per_μm_eV": 4.62, "direct_absorption_at_589_nm_per_μm": 0, "efficiency_of_an_ideal_solar_cell_0.5_μm_thick_by_direct_absorption_percent": 0.5}, "ground_state": {"method": "r²SCAN", "program": "dft", "energy_above_hull_meV_per_atom": 96, "magnetic_order": "none"}, "notes_on_the_results": {"notes": ["Every transition is moved up by 0.75 eV, which makes the least direct gap 2.34 eV, as in HSE06. That is also its band gap.", "The transition across r²SCAN's least direct gap, at Γ, is forbidden or nearly so: its Kane energy 2|p|²/m is under 0.01 eV. The first transition at that point whose mean Kane energy is 1 eV or more lies 2.17 eV higher.", "Direct absorption that is under 1 per μm, but can still matter in a thick piece, begins at the least direct gap of 2.34 eV.", "Some polarisation reaches 1 per μm at 3.82 eV, and at 4.12 eV all of them do, a spread of 0.30 eV. By axis, it is first reached at 3.82 eV across c and 4.12 eV along c.", "Up to 9 eV, the mean ε₂, smoothed by 0.1 eV, has peaks of 7.9 at 5.4 eV and 5.4 at 8.5 eV.", "The mean index rises by 0.0686 from 656 to 486 nm, for an Abbe number of 20.1, which doesn't count, since the crystal absorbs at or near those wavelengths.", "Sunlight (AM1.5G) offers 8.4 mA/cm² above the band gap of 2.34 eV, of which a film 500 nm thick on a mirror, with no reflection at its front, absorbs 0.3. With only the radiative loss of a perfect absorber with that gap, a film's efficiency would be 0.5%."]}, "run_times": {"this_property": ["HSE06 single point with band energies (11 atoms, 4×4×4 k-mesh, bands at 1 k-point): 12 s on 16 vCPUs (AMD EPYC).", "r²SCAN single point with independent-particle optics (11 atoms, 100 k-points, 94 bands, k·p interpolation between the k-points): 19 s on 4 vCPUs (AMD EPYC).", "r²SCAN single point with independent-particle optics (11 atoms, 100 k-points, 1 k-point for the optics, 32 empty bands): 9 s on 4 vCPUs (AMD EPYC).", "Together these used 5.1 vCPU-minutes."]}}